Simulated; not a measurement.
{"formula": "Tl2SnS2", "space_group": "P2_1/c", "property": "Bader charges", "method": {"name": "r²SCAN+rVV10, with Bader's analysis of the density", "program": "our DFT code", "known_error": "In our tests on over 100 crystals, our DFT code's and VASP's mean charges of an element differed by 0.01 e in the median, and by about 0.3 e at most, in perchlorates, where our DFT code's match a calculation with all the electrons."}, "notes": ["Sites are numbered by element in the order of the structure's list, and are given only where an element's atoms differ by 0.05 e or more.", "A Bader charge is not an oxidation state: in a salt it's usually smaller, and in an alloy it also counts how the atoms share the space.", "Our own script averages the atoms' charges, and gives any maximum of the density on a bond between two like atoms of a non-metal or metalloid to those atoms.", "The values leave out spin–orbit coupling.", "The remaining notes are on the crystal's structure and ground state.", "Without spin–orbit coupling, a narrow gap in r²SCAN+rVV10 of a compound of Sb, Te, Hg or Tl can be too wide as well as too narrow."], "values": {"mean_charges_e": {"Tl": 0.52, "Sn": 0.97, "S": -1.0}, "charges_of_unlike_sites_e": {"Tl1": 0.49, "Tl2": 0.55}, "mean_basin_volumes_Å3": {"Tl": 29.8, "Sn": 23.9, "S": 27.6}}, "structure": {"cell": {"a": 10.498, "b": 7.45, "c": 7.58, "beta": 110.71}, "sites": [["Tl", "4e", 0.0427, 0.2243, 0.0903], ["Tl", "4e", 0.3082, 0.5678, 0.9485], ["Sn", "4e", 0.336, 0.099, 0.9891], ["S", "4e", 0.1581, 0.5983, 0.226], ["S", "4e", 0.4918, 0.6544, 0.6767]], "relaxed_in": "r²SCAN+rVV10", "starting_structure": "a calculated one from the Alexandria database"}, "ground_state": {"method": "r²SCAN+rVV10", "program": "our DFT code", "energy_above_hull_meV_per_atom": 28, "magnetic_order": "none"}, "run_times": {"this_property": ["Our DFT code, r²SCAN+rVV10 single point with Bader charges (20 atoms, 72 k-points): 11 s on 16 vCPUs (AMD EPYC)."]}}